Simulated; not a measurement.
{"formula": "Ag2W2O7", "space_group": "P-1", "property": "orbital make-up of the electronic states", "method": {"name": "r²SCAN, with Löwdin's projections of the states", "program": "our DFT code", "known_error": "In our tests on 61 crystals, our DFT code and VASP agreed within 0.05 eV on a centre and 1 point on a share nine times in ten, but another choice of orbitals often changes a share by 10 to 60% of itself, and typically moves a centre by 0.1 eV, or by 0.3 for an early metal's d and 0.7 for a metal's p."}, "notes": ["Our DFT code projects the states on free atoms' orbitals, made orthogonal by Löwdin's method, and our own script averages over energy, so counts and shares are approximate.", "A shell's centre is the mean energy of the middle 80% of its filled states, over all its element's atoms, and its marks are the means around their 10% and 90% points. Its count includes its share of the bonds, so a formally empty shell has one too.", "What a shell has below the lowest energy that is counted, as in the 2s bands of N, O and F, is left out, so its count can be short.", "Energies are from the valence-band top, and states are counted down to −12 eV. A shell may have gaps between its marks, so its centre is a mean and needn't be a level. Weight in a distant band can pull a mark far out, and the centre too.", "The shares of the highest filled and the lowest empty state are means over any states that are degenerate with them. Those within 0.3 eV can differ, since a flatter band nearby can outweigh that state.", "These states are calculated without spin–orbit coupling, which would split W 5d.", "The remaining notes are on the crystal's structure and ground state.", "r²SCAN puts Cu's and Ag's filled d levels too high, so such a compound's gap is typically 0.8 to 1.5 eV too narrow, and can close."], "caution": "Some of these results are doubtful; see the notes after them.", "values": {"filled_shells": {"Ag 4d": {"electrons_per_atom": 9.8, "centre_eV": -1.97, "lower_mark_eV": -3.8, "upper_mark_eV": -0.8}, "W 5d": {"electrons_per_atom": 3.1, "centre_eV": -5.2, "lower_mark_eV": -6.8, "upper_mark_eV": -2.7}, "O 2p": {"electrons_per_atom": 4.8, "centre_eV": -3.71, "lower_mark_eV": -6.3, "upper_mark_eV": -1.5}}, "shares_within_0.3_eV_of_the_valence_band_top_percent": {"Ag 4d": 60, "O 2p": 32, "W 5d": 3, "the rest": 5}, "shares_within_0.3_eV_of_the_conduction_band_bottom_percent": {"W 5d": 41, "O 2p": 13, "Ag 4d": 4, "the rest": 42}, "shares_of_the_highest_filled_state_percent": {"Ag 4d": 57, "O 2p": 36, "W 5d": 3, "the rest": 4}, "shares_of_the_lowest_empty_state_percent": {"W 5d": 29, "O 2p": 13, "Ag 4d": 4, "the rest": 54}}, "structure": {"cell": {"a": 6.014, "b": 7.084, "c": 7.605, "alpha": 72.55, "beta": 85.53, "gamma": 76.52}, "sites": [["Ag", "2i", 0.2212, 0.2132, 0.2452], ["Ag", "2i", 0.2237, 0.835, 0.539], ["W", "2i", 0.2321, 0.2465, 0.7239], ["W", "2i", 0.2254, 0.7906, 0.046], ["O", "2i", 0.0733, 0.7865, 0.2954], ["O", "2i", 0.1075, 0.1426, 1.0018], ["O", "2i", 0.1654, 0.5052, 0.6983], ["O", "2i", 0.2771, 0.5361, 0.0686], ["O", "2i", 0.2987, 0.9016, 0.8046], ["O", "2i", 0.3424, 0.2271, 0.5051], ["O", "2i", 0.482, 0.816, 0.1536]], "relaxed_in": "r²SCAN", "starting_structure": "a measured one from the Crystallography Open Database"}, "ground_state": {"method": "r²SCAN", "program": "our DFT code", "energy_above_hull_meV_per_atom": 0, "magnetic_order": "none"}, "notes_on_the_results": {"notes": ["The rest of the states lies in shells that aren't named, such as most elements' outer s, or in no orbital, as between the atoms. At the conduction-band bottom it is so large that the named shells are a poor description. Most metals' empty p shells aren't projected on, so their neighbours' counts and shares take in part of that weight.", "The remaining notes are on the crystal's structure and ground state.", "The crystal's relaxation moved far from the starting structure."]}, "run_times": {"this_property": ["Our DFT code, r²SCAN single point with density of states (22 atoms, 80 k-points, 720-point k-mesh for the density of states): 66 s on 16 vCPUs (AMD EPYC)."]}}